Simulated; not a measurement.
{"formula": "CsKHgO2", "space_group": "I4mm", "property": "effective masses", "method": {"name": "r²SCAN without spin–orbit coupling or phonons, as the bare bands' conductivity masses, averaged over each edge's carriers at 300 K", "program": "The DFT code and BoltzTraP2 26.3.1", "known_error": "In our tests against HSE06 with spin–orbit coupling, r²SCAN's mean masses were 8% off for the electrons of 12 semiconductors and 13% off for the holes of nine, which were mostly too light."}, "notes": ["A carrier's mass is the harmonic mean over directions.", "The distance to the next band is the least at one k-point, among the states within 0.1 eV of the edge.", "Spin–orbit coupling on its heavy atoms can change the masses markedly.", "Coordinates of k are in the reciprocal axes of the conventional cell.", "The remaining notes are on the crystal's structure and ground state.", "The gap in r²SCAN is typically 20 to 30% too narrow, by our tests."], "structure": {"cell": {"a": 4.205, "c": 14.334}, "sites": [["Cs", "2a", 0, 0, 0], ["K", "2a", 0, 0, 0.3355], ["Hg", "2a", 0, 0, 0.6671], ["O", "2a", 0, 0, 0.5299], ["O", "2a", 0, 0, 0.8044]], "relaxed_in": "r²SCAN", "starting_structure": "a calculated one from the Open Quantum Materials Database"}, "values": {"electron_mass_mₑ": 1.2, "electron_masses_by_direction_mₑ": {"in the ab plane": 1.2, "along c": 1.1}, "electron_density_of_states_mass_mₑ": 3.2, "effective_density_of_conduction_states_at_300_K_per_cm3": 1.5e+20, "conduction_bottom_at": "near k = (0.45, 0, 0)", "distance_to_the_next_conduction_band_eV": 1.57, "hole_mass_mₑ": 1.9, "hole_masses_by_direction_mₑ": {"in the ab plane": 1.7, "along c": 2.8}, "hole_density_of_states_mass_mₑ": 4.8, "effective_density_of_valence_states_at_300_K_per_cm3": 2.6e+20, "valence_top_at": "zone-boundary point k = (0.5, 0.5, 0)", "distance_to_the_next_valence_band_eV": 0.0}, "ground_state": {"method": "r²SCAN", "program": "dft", "energy_above_hull_meV_per_atom": 41, "magnetic_order": "none"}, "run_times": {"this_property": ["r²SCAN single point with band energies, 6 runs (5 atoms, 64 k-points): from 7 s (bands at 23 k-points) to 33 s (bands at 320 k-points) on 4 vCPUs, summing to 2.2 min.", "BoltzTraP2, band interpolation and Boltzmann transport (5 atoms, 3 bands, 550 irreducible k-points): 16 s on 4 vCPUs (AMD EPYC).", "Together these used 9.7 vCPU-minutes."]}}